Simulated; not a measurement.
{"series": "added HF, on bare Si(100), with buckled dimers (p(2×2))", "what_changes": "the coverage", "about": "These values are gathered from the members' own records, and the series may have further members that aren't given here. A pair of members is compared in the methods that have both. The methods disagree on it if two put it in opposite orders, each by more than any stated margin, and it's otherwise too close to tell if one is within that margin. Signs are counted likewise. A percentage is null where the mean size is within the margin. Agreement between methods doesn't show that they're right.", "quantities": [{"quantity": "the mean energy of HF(g) → HF(surface, split or whole), in eV", "methods_and_checks": ["r²SCAN+rVV10, on the lowest structures that a search on learned potentials and DFT's relaxations found. A mean or a change counts from the starting surface. RPBE, rev-vdW-DF2 and HSE06 are single points on the r²SCAN+rVV10 structures and lattice, and of those only rev-vdW-DF2 has dispersion. The cell keeps the untreated lattice, so a modified layer can be strained. Energies have no zero-point, thermal or spin–orbit terms, and none is a barrier. Against measurements, r²SCAN+rVV10 overbound atoms on metals by a mean 12% of their bonds (28% for halogens), where RPBE erred by 5%, and its shifts of levels were off by 38%. Both missed our marks. No binding energy was checked on a semiconductor."], "members": [{"member": "0.8 per nm², or 1/8 for each (1×1) cell of the unreconstructed face", "note": "The added atoms lie on the surface, and break none of its back bonds. Still whole: 0 of the 1 HF.", "r²SCAN+rVV10": -3.11, "RPBE": -2.53, "rev-vdW-DF2": -2.81, "HSE06": -2.94}, {"member": "1.7 per nm², or 1/4 for each (1×1) cell of the unreconstructed face", "note": "The added atoms lie on the surface, and break none of its back bonds. Still whole: 0 of the 2 HF.", "r²SCAN+rVV10": -3.14, "RPBE": -2.56, "rev-vdW-DF2": -2.84, "HSE06": -2.97}, {"member": "3.4 per nm², or 1/2 for each (1×1) cell of the unreconstructed face", "note": "The added atoms lie on the surface, and break none of its back bonds. Still whole: 0 of the 4 HF.", "r²SCAN+rVV10": -3.17, "RPBE": -2.6, "rev-vdW-DF2": -2.86, "HSE06": -3.0}, {"member": "5.1 per nm², or 3/4 for each (1×1) cell of the unreconstructed face", "note": "Back bonds broken in the cell: 2. Added atoms that lie beneath a neighbour: 0. Atoms other than H, N, O, S and halogens that lie over 1.2 Å from the starting places that they best match: 2 Si (up to 1.3 Å). Still whole: 0 of the 6 HF.", "r²SCAN+rVV10": -2.7, "RPBE": -2.08, "rev-vdW-DF2": -2.43, "HSE06": -2.46}, {"member": "6.8 per nm², or 1 for each (1×1) cell of the unreconstructed face", "note": "Back bonds broken in the cell: 6. Added atoms that lie beneath a neighbour: 0. Atoms other than H, N, O, S and halogens that lie over 1.2 Å from the starting places that they best match: 2 Si (up to 4.7 Å; 2 lifted by over 1.5 Å, and at most 2.6). Still whole: 0 of the 8 HF. New bonds among the surface's own atoms: 2 Si–Si.", "r²SCAN+rVV10": -2.4, "RPBE": -1.9, "rev-vdW-DF2": -2.16, "HSE06": -2.2}], "agreement": {"margin": 0.03, "all methods": {"on_each_member's_sign": {"agree": 5, "disagree": 0}, "on_each_pair's_order": {"agree": 8, "disagree": 0, "too_close_to_tell": 2}}, "RPBE against r²SCAN+rVV10": {"on_each_member's_sign": {"agree": 5, "disagree": 0}, "on_each_pair's_order": {"agree": 8, "disagree": 0, "too_close_to_tell": 2}, "mean_difference": 0.57, "mean_absolute_difference_as_percent_of_the_mean_size": 19.6, "mean_absolute_difference_in_changes_between_members_as_percent_of_their_mean_size": 12.6}, "rev-vdW-DF2 against r²SCAN+rVV10": {"on_each_member's_sign": {"agree": 5, "disagree": 0}, "on_each_pair's_order": {"agree": 8, "disagree": 0, "too_close_to_tell": 2}, "mean_difference": 0.284, "mean_absolute_difference_as_percent_of_the_mean_size": 9.8, "mean_absolute_difference_in_changes_between_members_as_percent_of_their_mean_size": 8.6}, "HSE06 against r²SCAN+rVV10": {"on_each_member's_sign": {"agree": 5, "disagree": 0}, "on_each_pair's_order": {"agree": 8, "disagree": 0, "too_close_to_tell": 2}, "mean_difference": 0.19, "mean_absolute_difference_as_percent_of_the_mean_size": 6.5, "mean_absolute_difference_in_changes_between_members_as_percent_of_their_mean_size": 8.6}}}, {"quantity": "the rise of the vacuum level over the slab's inside, in eV", "methods_and_checks": [{"for": ["0.8 per nm², or 1/8 for each (1×1) cell of the unreconstructed face", "1.7 per nm², or 1/4 for each (1×1) cell of the unreconstructed face", "3.4 per nm², or 1/2 for each (1×1) cell of the unreconstructed face"], "about": "r²SCAN+rVV10, on the lowest structures that a search on learned potentials and DFT's relaxations found. A mean or a change counts from the starting surface. RPBE, rev-vdW-DF2 and HSE06 are single points on the r²SCAN+rVV10 structures and lattice, and of those only rev-vdW-DF2 has dispersion. The cell keeps the untreated lattice, so a modified layer can be strained. Energies have no zero-point, thermal or spin–orbit terms, and none is a barrier. Against measurements, r²SCAN+rVV10 overbound atoms on metals by a mean 12% of their bonds (28% for halogens), where RPBE erred by 5%, and its shifts of levels were off by 38%. Both missed our marks. No binding energy was checked on a semiconductor."}, {"for": ["5.1 per nm², or 3/4 for each (1×1) cell of the unreconstructed face", "6.8 per nm², or 1 for each (1×1) cell of the unreconstructed face"], "about": "r²SCAN+rVV10, on the lowest structures that a search on learned potentials and DFT's relaxations found. A mean or a change counts from the starting surface. RPBE, rev-vdW-DF2 and HSE06 are single points on the r²SCAN+rVV10 structures and lattice, and of those only rev-vdW-DF2 has dispersion. The cell keeps the untreated lattice, so a modified layer can be strained. Energies have no zero-point, thermal or spin–orbit terms, and none is a barrier. Against measurements, r²SCAN+rVV10 overbound atoms on metals by a mean 12% of their bonds (28% for halogens), where RPBE erred by 5%, and its shifts of levels were off by 38%. Both missed our marks. No binding energy was checked on a semiconductor. A rebuilt layer's shift of levels depends on the structure that its search ended in, which all the methods share. In 76 such layers a second search moved it by a mean 22% (0.24 eV) in r²SCAN+rVV10, and by up to 2 eV, with a change of sign. It moved 78 plain overlayers' shifts by a mean 4%, and seven of those by 0.05 to 0.5 eV."}], "members": [{"member": "0.8 per nm², or 1/8 for each (1×1) cell of the unreconstructed face", "r²SCAN+rVV10": 0.1, "RPBE": 0.11, "rev-vdW-DF2": 0.12, "HSE06": 0.12}, {"member": "1.7 per nm², or 1/4 for each (1×1) cell of the unreconstructed face", "r²SCAN+rVV10": 0.19, "RPBE": 0.22, "rev-vdW-DF2": 0.23, "HSE06": 0.23}, {"member": "3.4 per nm², or 1/2 for each (1×1) cell of the unreconstructed face", "r²SCAN+rVV10": 0.36, "RPBE": 0.41, "rev-vdW-DF2": 0.43, "HSE06": 0.44}, {"member": "5.1 per nm², or 3/4 for each (1×1) cell of the unreconstructed face", "r²SCAN+rVV10": 0.23, "RPBE": 0.27, "rev-vdW-DF2": 0.3, "HSE06": 0.3}, {"member": "6.8 per nm², or 1 for each (1×1) cell of the unreconstructed face", "r²SCAN+rVV10": 0.56, "RPBE": 0.6, "rev-vdW-DF2": 0.64, "HSE06": 0.65}], "agreement": {"margin": 0.03, "all methods": {"on_each_member's_sign": {"agree": 5, "disagree": 0}, "on_each_pair's_order": {"agree": 10, "disagree": 0}}, "RPBE against r²SCAN+rVV10": {"on_each_member's_sign": {"agree": 5, "disagree": 0}, "on_each_pair's_order": {"agree": 10, "disagree": 0}, "mean_difference": 0.034, "mean_absolute_difference_as_percent_of_the_mean_size": 11.8, "mean_absolute_difference_in_changes_between_members_as_percent_of_their_mean_size": 8.3}, "rev-vdW-DF2 against r²SCAN+rVV10": {"on_each_member's_sign": {"agree": 5, "disagree": 0}, "on_each_pair's_order": {"agree": 10, "disagree": 0}, "mean_difference": 0.056, "mean_absolute_difference_as_percent_of_the_mean_size": 19.4, "mean_absolute_difference_in_changes_between_members_as_percent_of_their_mean_size": 13.8}, "HSE06 against r²SCAN+rVV10": {"on_each_member's_sign": {"agree": 5, "disagree": 0}, "on_each_pair's_order": {"agree": 10, "disagree": 0}, "mean_difference": 0.06, "mean_absolute_difference_as_percent_of_the_mean_size": 20.8, "mean_absolute_difference_in_changes_between_members_as_percent_of_their_mean_size": 16.5}}}, {"quantity": "the energy to take off SiF(g), in eV", "methods_and_checks": ["r²SCAN+rVV10. Each value is one local removal from the lowest structure that a search found, with ligands from within 5 Å. What stays behind was only relaxed, so a value is an upper bound, and can jump by several eV between members with the atom that was within reach and how well its hole heals. All the methods share those structures, so their agreement doesn't make such a jump a trend in etching. None has been checked against a measurement. RPBE, rev-vdW-DF2 and HSE06 are single points on the r²SCAN+rVV10 structures and lattice, and of those only rev-vdW-DF2 has dispersion. The cell keeps the untreated lattice, so a modified layer can be strained. Energies have no zero-point, thermal or spin–orbit terms, and none is a barrier."], "members": [{"member": "0.8 per nm², or 1/8 for each (1×1) cell of the unreconstructed face", "note": "Bonds cut: 3 Si–Si and 1 Si–F. It had none of its 1 ligand, and took 1 from other atoms.", "r²SCAN+rVV10": 5.86, "RPBE": 5.03, "rev-vdW-DF2": 5.37, "HSE06": 5.8}, {"member": "1.7 per nm², or 1/4 for each (1×1) cell of the unreconstructed face", "note": "Bonds cut: 3 Si–Si and 1 Si–F. It had none of its 1 ligand, and took 1 from other atoms.", "r²SCAN+rVV10": 5.88, "RPBE": 4.98, "rev-vdW-DF2": 5.37, "HSE06": 5.78}, {"member": "3.4 per nm², or 1/2 for each (1×1) cell of the unreconstructed face", "note": "Bonds cut: 3 Si–Si. It had 1 of its 1 ligand already.", "r²SCAN+rVV10": 6.25, "RPBE": 5.31, "rev-vdW-DF2": 5.75, "HSE06": 6.16}], "agreement": {"margin": 0.03, "all methods": {"on_each_member's_sign": {"agree": 3, "disagree": 0}, "on_each_pair's_order": {"agree": 2, "disagree": 0, "too_close_to_tell": 1}}, "RPBE against r²SCAN+rVV10": {"on_each_member's_sign": {"agree": 3, "disagree": 0}, "on_each_pair's_order": {"agree": 2, "disagree": 0, "too_close_to_tell": 1}, "mean_difference": -0.89, "mean_absolute_difference_as_percent_of_the_mean_size": 14.8, "mean_absolute_difference_in_changes_between_members_as_percent_of_their_mean_size": 28.2}, "rev-vdW-DF2 against r²SCAN+rVV10": {"on_each_member's_sign": {"agree": 3, "disagree": 0}, "on_each_pair's_order": {"agree": 2, "disagree": 0, "too_close_to_tell": 1}, "mean_difference": -0.5, "mean_absolute_difference_as_percent_of_the_mean_size": 8.3, "mean_absolute_difference_in_changes_between_members_as_percent_of_their_mean_size": 5.1}, "HSE06 against r²SCAN+rVV10": {"on_each_member's_sign": {"agree": 3, "disagree": 0}, "on_each_pair's_order": {"agree": 2, "disagree": 0, "too_close_to_tell": 1}, "mean_difference": -0.0833, "mean_absolute_difference_as_percent_of_the_mean_size": 1.4, "mean_absolute_difference_in_changes_between_members_as_percent_of_their_mean_size": 10.3}}}, {"quantity": "the mean energy of HF(g) → HF(surface, split or whole), with the RPA, in eV", "methods_and_checks": ["r²SCAN+rVV10, as for the other mean energy. The RPA is exact exchange and the random-phase approximation's correlation on PBEsol's orbitals, in the DFT code, as single points without spin on the r²SCAN+rVV10 structures, and rSE adds renormalised single excitations. The slabs have one shifted k-point, or 2×2 where that needed a large correction, and 10 Å or more of vacuum, and the response a cutoff of 200 eV, with the DFT code's own corrections for the mesh and that cutoff. A 2×2 mesh moved three such energies by at most 2%, and six with large corrections by 1 to 22% (about 0.02 eV at most). 400 eV moved three on Si(100) by about 1%. These values haven't been checked against measurements."], "members": [{"member": "0.8 per nm², or 1/8 for each (1×1) cell of the unreconstructed face", "r²SCAN+rVV10": -3.11, "RPA": -2.91, "RPA+rSE": -3.11}, {"member": "1.7 per nm², or 1/4 for each (1×1) cell of the unreconstructed face", "r²SCAN+rVV10": -3.14, "RPA": -2.93, "RPA+rSE": -3.16}, {"member": "3.4 per nm², or 1/2 for each (1×1) cell of the unreconstructed face", "r²SCAN+rVV10": -3.17, "RPA": -2.95, "RPA+rSE": -3.19}, {"member": "5.1 per nm², or 3/4 for each (1×1) cell of the unreconstructed face", "r²SCAN+rVV10": -2.7, "RPA": -2.51, "RPA+rSE": -2.75}, {"member": "6.8 per nm², or 1 for each (1×1) cell of the unreconstructed face", "r²SCAN+rVV10": -2.4, "RPA": -2.23, "RPA+rSE": -2.43}], "agreement": {"margin": 0.03, "all methods": {"on_each_member's_sign": {"agree": 5, "disagree": 0}, "on_each_pair's_order": {"agree": 8, "disagree": 0, "too_close_to_tell": 2}}, "RPA against r²SCAN+rVV10": {"on_each_member's_sign": {"agree": 5, "disagree": 0}, "on_each_pair's_order": {"agree": 8, "disagree": 0, "too_close_to_tell": 2}, "mean_difference": 0.198, "mean_absolute_difference_as_percent_of_the_mean_size": 6.8, "mean_absolute_difference_in_changes_between_members_as_percent_of_their_mean_size": 6.1}, "RPA+rSE against r²SCAN+rVV10": {"on_each_member's_sign": {"agree": 5, "disagree": 0}, "on_each_pair's_order": {"agree": 8, "disagree": 0, "too_close_to_tell": 2}, "mean_difference": -0.024, "mean_absolute_difference_as_percent_of_the_mean_size": 0.8, "mean_absolute_difference_in_changes_between_members_as_percent_of_their_mean_size": 5.6}}}, {"quantity": "the energy to take off SiF₂(g), in eV", "methods_and_checks": ["r²SCAN+rVV10. Each value is one local removal from the lowest structure that a search found, with ligands from within 5 Å. What stays behind was only relaxed, so a value is an upper bound, and can jump by several eV between members with the atom that was within reach and how well its hole heals. All the methods share those structures, so their agreement doesn't make such a jump a trend in etching. None has been checked against a measurement. RPBE, rev-vdW-DF2 and HSE06 are single points on the r²SCAN+rVV10 structures and lattice, and of those only rev-vdW-DF2 has dispersion. The cell keeps the untreated lattice, so a modified layer can be strained. Energies have no zero-point, thermal or spin–orbit terms, and none is a barrier."], "members": [{"member": "1.7 per nm², or 1/4 for each (1×1) cell of the unreconstructed face", "note": "Bonds cut: 3 Si–Si and 1 Si–F. It had 1 of its 2 ligands, and took 1 from other atoms. With the rest in its lowest known form it would be 4.84 eV in r²SCAN+rVV10.", "r²SCAN+rVV10": 5.36, "RPBE": 4.6, "rev-vdW-DF2": 4.97, "HSE06": 5.3}, {"member": "3.4 per nm², or 1/2 for each (1×1) cell of the unreconstructed face", "note": "Bonds cut: 3 Si–Si, 1 Si–H and 2 Si–F. It had none of its 2 ligands, and took 2 from other atoms.", "r²SCAN+rVV10": 5.36, "RPBE": 4.29, "rev-vdW-DF2": 4.63, "HSE06": 5.12}, {"member": "5.1 per nm², or 3/4 for each (1×1) cell of the unreconstructed face", "note": "Bonds cut: 2 Si–Si. It had 2 of its 2 ligands already.", "r²SCAN+rVV10": 3.29, "RPBE": 1.98, "rev-vdW-DF2": 2.66, "HSE06": 2.91}, {"member": "6.8 per nm², or 1 for each (1×1) cell of the unreconstructed face", "note": "Bonds cut: 1 Si–Si and 1 Si–F. It had 2 of its 2 ligands already.", "r²SCAN+rVV10": 2.4, "RPBE": 1.64, "rev-vdW-DF2": 1.97, "HSE06": 2.06}], "agreement": {"margin": 0.03, "all methods": {"on_each_member's_sign": {"agree": 4, "disagree": 0}, "on_each_pair's_order": {"agree": 5, "disagree": 0, "too_close_to_tell": 1}}, "RPBE against r²SCAN+rVV10": {"on_each_member's_sign": {"agree": 4, "disagree": 0}, "on_each_pair's_order": {"agree": 5, "disagree": 0, "too_close_to_tell": 1}, "mean_difference": -0.975, "mean_absolute_difference_as_percent_of_the_mean_size": 23.8, "mean_absolute_difference_in_changes_between_members_as_percent_of_their_mean_size": 17.9}, "rev-vdW-DF2 against r²SCAN+rVV10": {"on_each_member's_sign": {"agree": 4, "disagree": 0}, "on_each_pair's_order": {"agree": 5, "disagree": 0, "too_close_to_tell": 1}, "mean_difference": -0.545, "mean_absolute_difference_as_percent_of_the_mean_size": 13.3, "mean_absolute_difference_in_changes_between_members_as_percent_of_their_mean_size": 11.1}, "HSE06 against r²SCAN+rVV10": {"on_each_member's_sign": {"agree": 4, "disagree": 0}, "on_each_pair's_order": {"agree": 5, "disagree": 0, "too_close_to_tell": 1}, "mean_difference": -0.255, "mean_absolute_difference_as_percent_of_the_mean_size": 6.2, "mean_absolute_difference_in_changes_between_members_as_percent_of_their_mean_size": 9.7}}}, {"quantity": "the energy to take off SiF₄(g), in eV", "methods_and_checks": ["r²SCAN+rVV10. Each value is one local removal from the lowest structure that a search found, with ligands from within 5 Å. What stays behind was only relaxed, so a value is an upper bound, and can jump by several eV between members with the atom that was within reach and how well its hole heals. All the methods share those structures, so their agreement doesn't make such a jump a trend in etching. None has been checked against a measurement. RPBE, rev-vdW-DF2 and HSE06 are single points on the r²SCAN+rVV10 structures and lattice, and of those only rev-vdW-DF2 has dispersion. The cell keeps the untreated lattice, so a modified layer can be strained. Energies have no zero-point, thermal or spin–orbit terms, and none is a barrier."], "members": [{"member": "3.4 per nm², or 1/2 for each (1×1) cell of the unreconstructed face", "note": "Bonds cut: 3 Si–Si, 1 Si–H and 4 Si–F. It had none of its 4 ligands, and took 4 from other atoms. With the rest in its lowest known form it would be 4.50 eV in r²SCAN+rVV10.", "r²SCAN+rVV10": 5.01, "RPBE": 4.36, "rev-vdW-DF2": 4.79, "HSE06": 4.97}, {"member": "5.1 per nm², or 3/4 for each (1×1) cell of the unreconstructed face", "note": "Bonds cut: 2 Si–Si and 4 Si–F. It had 2 of its 4 ligands, but by the net change it left 1 of those behind, and took 3 from other atoms.", "r²SCAN+rVV10": 2.5, "RPBE": 1.24, "rev-vdW-DF2": 2.18, "HSE06": 2.03}, {"member": "6.8 per nm², or 1 for each (1×1) cell of the unreconstructed face", "note": "Bonds cut: 1 Si–Si and 1 Si–F. It had 3 of its 4 ligands, and took 1 from other atoms.", "r²SCAN+rVV10": 2.56, "RPBE": 2.13, "rev-vdW-DF2": 2.57, "HSE06": 2.41}], "agreement": {"margin": 0.03, "all methods": {"on_each_member's_sign": {"agree": 3, "disagree": 0}, "on_each_pair's_order": {"agree": 3, "disagree": 0}}, "RPBE against r²SCAN+rVV10": {"on_each_member's_sign": {"agree": 3, "disagree": 0}, "on_each_pair's_order": {"agree": 3, "disagree": 0}, "mean_difference": -0.78, "mean_absolute_difference_as_percent_of_the_mean_size": 23.2, "mean_absolute_difference_in_changes_between_members_as_percent_of_their_mean_size": 33.1}, "rev-vdW-DF2 against r²SCAN+rVV10": {"on_each_member's_sign": {"agree": 3, "disagree": 0}, "on_each_pair's_order": {"agree": 3, "disagree": 0}, "mean_difference": -0.177, "mean_absolute_difference_as_percent_of_the_mean_size": 5.5, "mean_absolute_difference_in_changes_between_members_as_percent_of_their_mean_size": 13.1}, "HSE06 against r²SCAN+rVV10": {"on_each_member's_sign": {"agree": 3, "disagree": 0}, "on_each_pair's_order": {"agree": 3, "disagree": 0}, "mean_difference": -0.22, "mean_absolute_difference_as_percent_of_the_mean_size": 6.6, "mean_absolute_difference_in_changes_between_members_as_percent_of_their_mean_size": 17.1}}}]}